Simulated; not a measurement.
{"formula": "Sr2YInS5", "space_group": "Cmc2_1", "property": "elastic stiffness", "method": {"name": "r²SCAN, from the stresses under small strains with the atoms relaxed, at 0 K", "program": "dft", "known_error": "In our tests of r²SCAN on semiconductors and insulators without moments, the bulk modulus was typically 6% from the measured one (167 crystals), and the shear modulus 4%, mostly too high (57)."}, "notes": ["The remaining notes are on the crystal's structure and ground state.", "The gap in r²SCAN is typically 20 to 30% too narrow, by our tests."], "caution": "Some of these results are doubtful; see the notes after them.", "values": {"bulk_modulus_GPa": null, "shear_modulus_GPa": null, "young_modulus_GPa": null, "poisson_ratio": null, "elastically_stable": null, "elastic_constants_GPa": null, "density_g_per_cm3": 4.07}, "structure": {"cell": {"a": 4.039, "b": 17.176, "c": 12.698}, "sites": [["Sr", "4a", 0, 0.1121, 0], ["Sr", "4a", 0, 0.1388, 0.3823], ["Y", "4a", 0, 0.2134, 0.6734], ["In", "4a", 0, 0.4722, 0.2364], ["S", "4a", 0, 0.052, 0.6291], ["S", "4a", 0, 0.2846, 0.0284], ["S", "4a", 0, 0.3162, 0.3161], ["S", "4a", 0, 0.3691, 0.6879], ["S", "4a", 0, 0.4918, 0.9191]], "relaxed_in": "r²SCAN", "starting_structure": "a calculated one from the Alexandria database"}, "ground_state": {"method": "r²SCAN", "program": "dft", "energy_above_hull_meV_per_atom": 14, "magnetic_order": "none"}, "notes_on_the_results": {"notes": ["A strain of about 1% moves atoms by up to 0.19 Å, too far for the stresses to be taken as linear in it, so there are no reliable elastic constants. The crystal is very soft along that motion, or unstable. Atoms of the site In move furthest, one of them roughly along b, under the strain ε₂ = +1%, ε₅ = −1.5% (x along a and y in the plane of a and b).", "A linear fit to the stresses all the same gives, in GPa, C₁₁ = 105, C₁₂ = 29.4, C₁₃ = 31.2, C₂₂ = 80.1, C₂₃ = 36.6, C₃₃ = 74.7, C₄₄ = 29.3, C₅₅ = 30.4, C₆₆ = 32.6 (atoms relaxed under strains of about 1%, x along a and y in the plane of a and b). Hill's mean of those gives a bulk modulus of 50.2 GPa and a shear modulus of 28.8 GPa. These numbers may be far off, and don't count as results."]}, "run_times": {"this_property": ["r²SCAN relaxation in a fixed cell for the elastic constants, 6 runs (18 atoms, 81 k-points): from 47 s (6 steps) to 58 s (7 steps) on 16 vCPUs (AMD EPYC), summing to 5.4 min."]}}